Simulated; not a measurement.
{"property": "XPS core-level shifts at a defect", "host": "hexagonal La₂O₃", "formula": "La2O3", "space_group": "P-3m1", "defect": "Y on a site of La next to Zr on a site of La", "symbol": "Y_La–Zr_La(+1)", "charge": 1, "series": ["Core-level shifts of Y in hexagonal La₂O₃", "Core-level shifts of Zr in hexagonal La₂O₃", "Core-level shifts of the host's atoms around a guest on a site of La next to Zr on a site of La in hexagonal La₂O₃"], "method": "Every value is calculated by DFT, and not measured, in the plane-wave PAW program VASP 6.6.1. The cell has 120 sites, on a lattice from r²SCAN in our DFT code, with one mean-value k-point, a cutoff of 410 eV and the PAW files La, O, Y_sv and Zr_sv. The start is the lowest state of this charge in an earlier search of many sites, shapes and spins, in r²SCAN and HSE06. Its relaxation is in the meta-GGA r²SCAN, as a closed shell. That state's bonds, charges and core levels are used to choose at most three atoms, within 5.5 Å of the defect. On that structure, r²SCAN, the screened hybrid HSE06 and the GGA PBEsol give each one's binding energy as the difference of two total energies (ΔSCF), without and with a whole core hole. Its electron leaves the cell, the valence electrons relax, and the atoms and the other core electrons are held. The hole has no spin, and there is no spin–orbit coupling. Such an energy holds a constant of the PAW file, so only its shift is given, from a reference in the same supercell. Our own code aligns each cell with the perfect one by its far atoms' core levels, and takes out the potential of a charged defect's images, as Kumagai and Oba's point charges (Phys. Rev. B 89, 195205) in the crystal's calculated static permittivity. Bader charges are from critic2, with the smooth valence density summed in the whole density's basins, so they can differ from all-electron ones. The warm-ups start from neutral atoms' density, which in a charged cell draws a harmless warning from VASP's mixer (BRMIX).", "definitions": "A positive shift is to a higher binding energy. It's that between two peaks of one sample, with one Fermi level, in the limit of few defects. A defect that moves the Fermi level also moves all the peaks together, which isn't counted. A charged defect's own potential is counted, with no screening by free carriers or by a nearby defect of the other sign. The initial-state part is from the Kohn–Sham core level in the ground state, and the screening part is the rest, which is negative where the electrons screen the hole better than at the reference. The final state is the one that an SCF with a closed shell reached, and there are no satellites, widths or intensities. Few atoms lie beside a dilute defect, so a shift doesn't show that its peak could be seen. A small v is a vacancy.", "lab_check": "This method missed its lab check, whose mark was a mean miss of 25%. On 36 shifts of a host's atom with one or two known bonds changed, r²SCAN's mean miss was 0.63 eV, or 56% of the measured shifts' mean size (59% in HSE06 and 52% in PBEsol). Of the 34 that were measured at 0.3 eV or more, it gave 33 the right sign and 1 almost no shift, but it gave the smaller shift of Si–H in silicon the wrong sign. All are lines of O, C, Si, Ge or As, so no metal's line was checked, and none was measured at a lone defect in a bulk crystal. They are of the same bond at a surface, at an interface or in a film, where its strain, screening and charge differ. Our shift was too large in 13 of the 14 where our defect was charged (mostly O–H), and too small in 15 of the 22 where it was neutral. On 6 shifts between two forms of a guest, mostly in heavily doped or implanted samples, r²SCAN's mean miss was 2.55 eV (89%), with every sign right. Most of that miss is from two shifts in SiO₂ between forms of opposite charge, which it made about 2.5 times too large.", "known_error": "In our tests in r²SCAN, a cell about twice as large moved 35 shifts at 16 charged defects by a mean 0.02 eV (1.5% of their mean size) and at most 0.08, and 12 shifts at 6 neutral ones by a mean 0.04 eV (6%) and at most 0.15, at a deep defect in silicon. A cutoff of 600 eV with harder PAW files for the light elements moved 20 shifts by a mean 0.01 eV (0.7%). Like atoms' core levels in the perfect cells differ by up to 0.04 eV, and mostly by under 0.01, so a shift of under 0.1 eV means little. Searching 61 defects again, with three times the random moves, found a lower state at 7 of their 183 stable charges (4%).", "lines": [{"line": "Y 3d", "atom": "Y2", "which": "the defect's own Y", "neighbours_in_r²SCAN": "7 O at 2.27 to 2.67 Å", "Bader_charge_in_r²SCAN_e": 2.2, "against": "the line of Y_La(0) in the same crystal", "shift_eV": {"r²SCAN": -0.08, "HSE06": -0.09, "PBEsol": -0.06}, "agreement_between_methods": "The three methods agree that it's within 0.1 eV of zero. They span 0.03 eV.", "parts_in_r²SCAN_eV": {"initial_state": -0.12, "screening": 0.04}, "alignment_and_images_included_in_r²SCAN_eV": 0.04, "reference_sites_in_r²SCAN": [{"neighbours": "7 O at 2.25 to 2.69 Å", "Bader_charge_e": 2.19}]}, {"line": "Zr 3d", "atom": "Zr3", "which": "the defect's own Zr", "neighbours_in_r²SCAN": "6 O at 2.11 to 2.21 Å", "Bader_charge_in_r²SCAN_e": 2.6, "against": "the line of Zr_La(+1) in the same crystal", "shift_eV": {"r²SCAN": -0.06, "HSE06": -0.05, "PBEsol": -0.07}, "agreement_between_methods": "The three methods agree that it's within 0.1 eV of zero. They span 0.02 eV.", "parts_in_r²SCAN_eV": {"initial_state": -0.14, "screening": 0.08}, "alignment_and_images_included_in_r²SCAN_eV": -0.11, "reference_sites_in_r²SCAN": [{"neighbours": "6 O at 2.06 to 2.24 Å", "Bader_charge_e": 2.58}]}, {"line": "O 1s", "atom": "O8", "which": "the O whose bonds the defect changes most, or one of several such, which is on or near a site of its own, 2.2 Å from the nearest part of the defect", "neighbours_in_r²SCAN": "1 Zr at 2.18 Å, 1 Y at 2.52 Å and 4 La at 2.67 to 3.23 Å", "Bader_charge_in_r²SCAN_e": -1.43, "against": "the line of O on the same kind of site in the perfect crystal", "shift_eV": {"r²SCAN": 0.51, "HSE06": 0.52, "PBEsol": 0.47}, "shift_from_the_mean_line_of_all_its_sites_eV": {"r²SCAN": 0.25, "HSE06": 0.26, "PBEsol": 0.21}, "agreement_between_methods": "The three methods agree on the sign. They span 0.05 eV, or 10% of their mean size.", "parts_in_r²SCAN_eV": {"initial_state": 0.39, "screening": 0.12}, "alignment_and_images_included_in_r²SCAN_eV": -0.07, "reference_sites_in_r²SCAN": [{"is_this_atom's": true, "share": 0.33, "neighbours": "6 La at 2.73 Å", "Bader_charge_e": -1.44, "shift_from_the_mean_eV": -0.26}, {"share": 0.67, "neighbours": "4 La at 2.37 to 2.45 Å", "Bader_charge_e": -1.36, "shift_from_the_mean_eV": 0.13}]}], "structure_in_r²SCAN": {"shape": "One O lies between the sites, with 4 La at 2.31 to 2.59 Å and 3 O at 2.86 to 2.88 Å. One Y lies on a 7-fold site of La, with 7 O at 2.27 to 2.67 Å. One Zr lies on a 7-fold site of La, with 6 O at 2.11 to 2.21 Å. A 4-fold site of O is empty, 1.04 Å from the O, 5.93 Å from the Y and 2.67 Å from the Zr. The empty site of O is of kind 2 of 2, which has 4 La at 2.37 to 2.45 Å in the perfect crystal.", "largest_force_eV_per_Å": 0.02, "triplet_above_the_closed_shell_at_this_structure_and_k_point_eV": 4.28, "nearest_and_most_shifted_atoms": {"columns": "atom, x, y and z (Å from the defect's middle), Bader charge (e), and initial-state shift (eV; La 3d, O 1s, Y 3d and Zr 3d) from its own site in the perfect crystal, or for one of the defect's own atoms from its reference", "rows": ["O1 0.000 -0.572 2.827 -1.36 -0.19", "Y2 0.000 1.621 -3.735 +2.20 -0.12", "Zr3 0.000 -0.508 -0.878 +2.60 -0.14", "O4 0.000 1.327 0.159 -1.37 +0.27", "O5 1.650 -1.455 0.112 -1.38 +0.27", "O6 -1.652 -1.455 0.111 -1.38 +0.27", "O7 -1.525 0.437 -2.115 -1.43 +0.38", "O8 1.526 0.437 -2.114 -1.43 +0.39", "O9 0.000 -2.377 -2.054 -1.42 +0.36", "O10 -0.001 -0.525 -4.467 -1.37 -0.12", "O11 -1.903 2.739 -4.253 -1.39 +0.01", "O12 1.903 2.740 -4.254 -1.39 +0.01", "O13 0.001 1.664 -6.037 -1.37 -0.14", "La14 -2.014 -1.665 2.528 +2.09 +0.11", "La15 2.017 -1.664 2.528 +2.09 +0.11", "La16 0.000 1.727 2.546 +2.09 +0.05", "La17 1.938 -3.819 -0.636 +2.09 +0.29", "La18 -1.937 -3.820 -0.636 +2.09 +0.30"]}, "references": {"Y_La(0)": "One Y lies on a 7-fold site of La, with 7 O at 2.25 to 2.69 Å.", "Zr_La(+1)": "One Zr lies on a 7-fold site of La, with 6 O at 2.06 to 2.24 Å."}, "primitive_cell_Å": ["3.9352 0.0000 0.0000", "-1.9676 3.4080 0.0000", "0.0000 0.0000 6.1270"], "supercell_matrix": [[2, 4, 0], [2, -2, 0], [-1, -2, -2]], "nearest_image_Å": 13.6}, "run_times": ["r²SCAN relaxation in VASP, with core levels and a triplet's single point, 3 runs (120 atoms): 2,183 to 4,998 s each on 16 vCPUs (AMD EPYC, Intel Xeon).", "r²SCAN relaxation of the perfect cell in VASP, with core levels (120 atoms): 1,021 s on 16 vCPUs (AMD EPYC).", "r²SCAN single point in VASP, and its Bader charges in critic2, 4 runs (120 atoms): 481 to 2,693 s each on 16 vCPUs (AMD EPYC).", "r²SCAN single points without a core hole and with each, in VASP, from a semilocal warm-up, 4 runs (120 atoms): 2,306 to 5,080 s each on 16 vCPUs (AMD EPYC, Intel Xeon).", "HSE06 single point without a core hole, in VASP, from a semilocal warm-up, 4 runs (120 atoms): 1,283 to 1,659 s each on 16 vCPUs (AMD EPYC, Intel Xeon).", "HSE06 single point with a core hole, in VASP, from a semilocal warm-up, 7 runs (120 atoms): 1,027 to 1,936 s each on 16 vCPUs (AMD EPYC, Intel Xeon).", "PBEsol single points without a core hole and with each, in VASP, from a semilocal warm-up, 4 runs (120 atoms): 351 to 1,007 s each on 16 vCPUs (AMD EPYC, Intel Xeon).", "PBEsol single point without a core hole, in VASP, from a semilocal warm-up (120 atoms): 292 s on 16 vCPUs (AMD EPYC)."]}